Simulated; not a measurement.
{"what": "The least recoil energy that knocks Cl off a surface, as in sputtering and in the ion step of plasma atomic layer etching", "surface": "Si(110), with one H on each top Si atom, then modified (added HCl: 1 in the cell, or 0.8 per nm²)", "kick": "It's given to the Cl atom, along the outward normal.", "series": "Other records change the material, its ending, the modifier, its coverage, the kicked atoms or the angle.", "method": "Born–Oppenheimer molecular dynamics in plane-wave PAW DFT, with r²SCAN in VASP, a cutoff of 400 eV and no dipole correction. It has a shifted 2×2 mesh, Gaussian smearing of 0.08 eV, whose free energy it follows, and the PAW files Cl, H and Si.", "search": "The kicked atoms are given one common velocity, and the rest start still, at 0 K. Velocity Verlet moves them on VASP's forces, with no thermostat and a time step that keeps each move under about 0.1 Å. As bonds stretch, the electrons are solved again from spin-polarised starts, and a lower state is taken. A trial near the threshold then goes back to about where that state became the lower. The energy that it still gains is added to the outward motion of the kicked atoms and their ligands. A trial ends once the leading atom has turned back, or has come clear, with whatever it carries, by 2.5 Å more than the covalent radii's sum and at least 4 Å, or by 0.8 Å less once it's over the whole slab and pulled by under 0.2 eV/Å. One that does neither in 1.6 ps or 700 steps, or that nears the slab's next image, counts as not leaving. One that is clear counts as leaving if it has energy to spare. That is its kinetic energy along the normal, less the binding that remains and the numerical drift of the total energy, of which a hot molecule, or one with atoms that weren't kicked, is charged only its rise's share. The binding comes from the slab and the fragment calculated apart, each neutral and as it stands. Kicks are tried until one that takes it off and one that doesn't lie within 6%. That assumes that a stronger kick never does less, which can fail where the atom runs into others or can take them with it. Where that seemed likely, a weaker kick was tried too.", "limits": "This is one site and one direction, and counts only the first flight. What leaves is taken to be neutral, and the electrons stay in their lowest state that was found. Their total spin is free to change, which a real flight may be too quick for, and would then cost more. There are no vibrations, which would spread the threshold, and no spin–orbit coupling, which would lower it for a heavy open-shell atom. It isn't the ion energy at which sputtering begins, since an ion passes on only part of its energy, and that has to be turned outwards.", "check_against_measurements": "Three thresholds in r²SCAN were checked against electron-beam damage. A threshold's largest part is the energy to free an atom, which was checked by 24 elements' cohesive energies, without zero-point or spin–orbit terms. In r²SCAN those are a mean of 0.36 eV (6%) off, and the differences between elements 0.51 eV (25%), of which 94% have the right sign. The three thresholds meet the marks that were set beforehand, but those differences miss theirs, of 20%, so a comparison between elemental solids is rough. Its bonds to other elements weren't checked.", "slab": "ClH₂₅Si₆₀, over 125 Å². The slab was cut from the bulk crystal, with 5 atomic layers and an H-capped back. The lowest layer and its H are held. The modified layer is the lowest, in r²SCAN+rVV10 in our DFT code, of those that learned potentials proposed after 4,057 trial structures. A plasma leaves a layer that is less ordered, and often thicker. Its lattice is r²SCAN+rVV10's, from our DFT code. Its free atoms were relaxed in r²SCAN in VASP, to a largest force of 0.02 eV/Å.", "threshold_in_r²SCAN": {"eV": 5.05, "between_eV": [4.861, 5.128], "found": "where the spare energy vanishes, by interpolation", "the_Cl_leaves_just_above_it_as": "Cl", "ratio_to_the_frozen_removal_energy": 1.22}, "the_kicked_atoms": {"about": "In r²SCAN, before the kick. Bonds are judged by distance, up to 1.25 times the covalent radii's sum, but none is counted between a compound's cations, and only one for an H on a non-metal. Bader's charges scatter by about 0.1 e between like atoms, and divide a bond between the host's own atoms unreliably.", "kicked_mass_Da": 35.5, "depth_of_the_Cl_under_the_highest_atom_Å": 0.85, "bonds_to_the_rest_Å": {"Cl–Si": [2.09]}, "Bader_charges_e": {"the_kicked_Cl": -0.75, "mean_of_the_atoms_that_hold_it": {"Si": 0.57}}, "the_slab's_gap_on_these_k_points_eV": 2.14}, "frozen_removal_energy": {"about": "The energy to take the kicked atoms far away with every atom frozen, theirs and the slab's, as single points on the r²SCAN structure. The slab and the free atoms are each neutral, and each the lowest that a few starting spins led to. The other methods start from r²SCAN's electronic states, and only rVV10 has long-range dispersion. Nothing relaxes, so it's more than a desorption energy.", "eV": {"r²SCAN": 4.13, "r²SCAN+rVV10": 4.25, "PBEsol": 4.41, "RPBE": 3.79, "HSE06": 4.12}, "the_methods": "agree that it costs energy", "spread_eV": 0.62, "spread_%_of_r²SCAN's": 15.1, "moments_in_r²SCAN_μB": {"free Cl": 1, "the slab that is left": 1.0}}, "trials_in_r²SCAN": [{"kick_eV": 4.861, "outcome": "Cl comes clear, but would fall back", "after_fs": 126, "steps_calculated": 59, "highest_rise_Å": 3.16, "kinetic_energy_along_the_normal_eV": 0.23, "binding_that_remains_eV": 0.48, "spare_eV": -0.28, "gained_by_changes_of_spin_state_eV": 0.01, "drift_of_the_total_energy_%_of_the_kick": 0.6}, {"kick_eV": 5.128, "outcome": "Cl leaves", "after_fs": 108, "steps_calculated": 57, "highest_rise_Å": 3.22, "kinetic_energy_along_the_normal_eV": 0.57, "binding_that_remains_eV": 0.42, "spare_eV": 0.12, "gained_by_changes_of_spin_state_eV": 0.03, "drift_of_the_total_energy_%_of_the_kick": 0.6}, {"kick_eV": 6.083, "outcome": "Cl leaves", "after_fs": 80, "steps_calculated": 40, "highest_rise_Å": 3.24, "kinetic_energy_along_the_normal_eV": 1.74, "binding_that_remains_eV": 0.38, "spare_eV": 1.33, "gained_by_changes_of_spin_state_eV": 0.01, "drift_of_the_total_energy_%_of_the_kick": 0.5}], "the_slowest_flight_that_left": {"about": "In r²SCAN, after the kick of 5.128 eV. The rise, the kinetic energy and the pull are along the normal, for the centre of mass of the kicked atoms with any ligands that hung on them, less any that have broken away. Their moment is that within the PAW spheres, which hold only part of it.", "columns": ["fs", "rise_Å", "kinetic_energy_eV", "the_cell's_potential_energy_eV", "pull_back_eV_per_Å", "moment_μB"], "rows": [[10.04, 0.51, 4.34, 0.75, 2.27, 0.0], [21.86, 1.05, 3.13, 1.8, 2.17, 0.0], [35.03, 1.54, 2.14, 2.65, 1.8, 0.0], [50.43, 2.01, 1.39, 3.39, 1.42, 0.0], [72.43, 2.54, 0.85, 3.95, 0.69, 0.39], [96.63, 3.02, 0.62, 4.13, 0.31, 0.45]], "hardest_pull_eV_per_Å": 2.33, "at_a_rise_of_Å": 0.69, "as_Cl_comes_clear": {"angle_from_the_normal_deg": 27, "kinetic_energy_of_its_sideways_motion_eV": 0.15, "kinetic_energy_of_the_slab_eV": 0.31, "largest_move_of_an_atom_of_the_slab_Å": 0.34}}, "least_energy_of_a_particle_that_could_give_the_kick": {"about": "By the kinematics of one elastic head-on collision, from the r²SCAN threshold. They hold only for one direct hit from behind the atom, as by an electron that has crossed a thin foil, and aren't thresholds for a plasma's ions.", "an_ion_eV": {"He": 13.8, "Ne": 5.46, "Ar": 5.06, "Kr": 6.04, "Xe": 7.54}, "an_electron_keV": 75.9}, "tests_of_the_method": {"The frozen removal energy in r²SCAN on a Γ-centred 3×3 mesh": {"eV": 4.13, "difference_eV": 0.0, "difference_%": 0.0}}, "structure": {"about": "In Å, with atoms counted from 0.", "cell": [[11.531, 0.0, 0.0], [0.0, 10.872, 0.0], [0.0, 0.0, 25.4]], "symbols": ["Si", "Si", "Si", "Si", "Si", "Si", "Si", "Si", "Si", "Si", "Si", "Si", "H", "H", "H", "H", "H", "H", "H", "H", "H", "H", "H", "H", "Si", "Si", "Si", "Si", "Si", "Si", "Si", "Si", "Si", "Si", "Si", "Si", "Si", "Si", "Si", "Si", "Si", "Si", "Si", "Si", "Si", "Si", "Si", "Si", "Si", "Si", "Si", "Si", "Si", "Si", "Si", "Si", "Si", "Si", "Si", "Si", "Si", "Si", "Si", "Si", "Si", "Si", "Si", "Si", "Si", "Si", "Si", "Si", "H", "H", "H", "H", "H", "H", "H", "H", "H", "H", "H", "H", "Cl", "H"], "positions": [[9.609, 4.077, 3.214], [9.609, 9.513, 3.214], [1.922, 4.077, 3.214], [1.922, 9.513, 3.214], [5.766, 4.077, 3.214], [5.766, 9.513, 3.214], [7.687, 0.0, 3.214], [7.687, 5.436, 3.214], [0.0, 0.0, 3.214], [0.0, 5.436, 3.214], [3.844, 0.0, 3.214], [3.844, 5.436, 3.214], [9.609, 3.203, 2.0], [9.609, 8.639, 2.0], [1.922, 3.203, 2.0], [1.922, 8.639, 2.0], [5.766, 3.203, 2.0], [5.766, 8.639, 2.0], [7.687, 0.874, 2.0], [7.687, 6.31, 2.0], [0.0, 0.874, 2.0], [0.0, 6.31, 2.0], [3.844, 0.874, 2.0], [3.844, 6.31, 2.0], [0.003, 6.795, 5.136], [0.005, 1.358, 5.125], [3.844, 6.795, 5.128], [3.844, 1.358, 5.131], [7.685, 6.796, 5.136], [7.684, 1.358, 5.125], [9.61, 2.71, 5.11], [9.609, 8.15, 5.126], [1.924, 2.721, 5.131], [1.926, 8.154, 5.129], [5.765, 2.721, 5.13], [5.763, 8.154, 5.129], [1.93, 9.502, 7.055], [1.923, 4.088, 7.046], [5.76, 9.502, 7.056], [5.766, 4.088, 7.046], [9.61, 9.51, 7.042], [9.61, 4.086, 7.002], [-0.001, 5.441, 7.064], [0.008, -0.015, 7.034], [3.844, 5.447, 7.054], [3.844, 0.004, 7.056], [7.691, 5.442, 7.065], [7.682, -0.015, 7.034], [3.845, 1.383, 8.966], [3.845, 6.786, 8.99], [7.676, 1.355, 8.935], [7.702, 6.781, 9.008], [0.015, 1.355, 8.935], [-0.011, 6.781, 9.008], [1.917, 8.145, 8.984], [1.915, 2.733, 8.963], [5.773, 8.145, 8.984], [5.776, 2.734, 8.963], [9.611, 8.154, 8.967], [9.611, 2.672, 8.856], [5.802, 4.071, 10.892], [5.762, 9.54, 10.881], [9.611, 4.879, 12.074], [9.611, 9.58, 10.836], [1.889, 4.071, 10.892], [1.929, 9.539, 10.881], [3.845, 10.887, 10.87], [3.846, 5.385, 10.883], [7.677, 10.894, 10.864], [7.592, 5.599, 11.053], [0.014, 10.893, 10.864], [0.099, 5.599, 11.053], [5.773, 3.175, 12.086], [5.75, 8.704, 12.116], [9.611, 3.408, 12.277], [1.941, 8.704, 12.116], [3.846, 6.257, 12.096], [7.708, 0.9, 12.071], [7.063, 6.627, 11.997], [-0.017, 0.9, 12.071], [0.628, 6.627, 11.997], [9.611, 3.57, 10.042], [1.918, 3.175, 12.086], [3.845, 11.751, 12.088], [9.611, 8.428, 12.582], [9.611, 5.493, 13.43]], "held_atoms": [0, 1, 2, 3, 4, 5, 6, 7, 8, 9, 10, 11, 12, 13, 14, 15, 16, 17, 18, 19, 20, 21, 22, 23], "kicked_atoms": [84], "direction_of_the_kick": [0, 0, 1], "moves_of_over_0.2_Å_by_the_end_of_the_trial_at_5.128_eV": {"Si 40": [0.0, -0.07, 0.23], "Si 52": [-0.03, -0.12, 0.16], "Si 58": [0.0, 0.05, 0.34], "Si 63": [0.0, -0.02, 0.34], "Si 68": [-0.02, -0.07, 0.24], "Si 70": [0.02, -0.07, 0.25], "H 77": [-0.14, -0.01, 0.19], "H 79": [0.14, -0.01, 0.19], "Cl 84": [-0.01, 0.76, 3.22]}}, "run_times": ["r²SCAN relaxation in VASP (86 atoms): 280 s on 32 vCPUs (Intel Xeon).", "single point in VASP (r²SCAN), 7 runs (85 to 86 atoms): 67 to 381 s each on 32 vCPUs (AMD EPYC, Intel Xeon).", "single points of a free atom or molecule in VASP, in several spin states (r²SCAN) (1 atoms): 31 s on 16 vCPUs (AMD EPYC).", "a leg of a r²SCAN trajectory in VASP, 3 runs (86 atoms): 2,797 to 4,264 s each on 32 vCPUs (AMD EPYC, Intel Xeon).", "single points in VASP (r²SCAN, r²SCAN+rVV10, PBEsol, RPBE), 2 runs (85 to 86 atoms): 122 to 207 s each on 32 vCPUs (AMD EPYC).", "single points of a free atom or molecule in VASP, in several spin states (r²SCAN, r²SCAN+rVV10, PBEsol, RPBE) (1 atoms): 41 s on 16 vCPUs (AMD EPYC).", "r²SCAN single point in VASP, with Bader's charges by critic2 (86 atoms): 106 s on 32 vCPUs (Intel Xeon).", "single points in VASP (r²SCAN, HSE06), 2 runs (85 to 86 atoms): 688 to 1,452 s each on 32 vCPUs (AMD EPYC).", "single points of a free atom or molecule in VASP, in several spin states (r²SCAN, HSE06) (1 atoms): 42 s on 16 vCPUs (Intel Xeon)."]}